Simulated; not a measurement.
{"formula": "La5NSe4", "space_group": "I4/mmm", "property": "electric field gradients and quadrupole couplings", "method": {"name": "r²SCAN+rVV10", "program": "dft", "known_error": "In our tests on 74 crystals, 83 quadrupole couplings of various elements lay typically 10% from the measured ones, and within 25% four times in five, though small ones can be far off."}, "notes": ["The gradients are for atoms at rest. Vzz is the tensor's principal value of largest size. A coupling is the size of eQVzz/h, for the isotope's tabulated quadrupole moment Q (Stone, IAEA, INDC(NDS)-0833, 2021). A site's number counts its element's sites in the structure's order."], "structure": {"cell": {"a": 4.22, "c": 29.685}, "sites": [["La", "2a", 0, 0, 0], ["La", "4e", 0, 0, 0.202], ["La", "4e", 0, 0, 0.418], ["N", "2b", 0, 0, 0.5], ["Se", "4e", 0, 0, 0.0996], ["Se", "4e", 0, 0, 0.306]], "relaxed_in": "r²SCAN+rVV10", "starting_structure": "a calculated one from the Alexandria database"}, "values": {"sites": {"La1": {"Vzz_1e21_V_per_m2": -5.67, "asymmetry": 0.0, "isotope": "139La", "quadrupole_coupling_size_MHz": 28.3, "highest_NQR_line_MHz": 6.06}, "La2": {"Vzz_1e21_V_per_m2": 3.83, "asymmetry": 0.0, "isotope": "139La", "quadrupole_coupling_size_MHz": 19.1, "highest_NQR_line_MHz": 4.08}, "La3": {"Vzz_1e21_V_per_m2": -3.74, "asymmetry": 0.0, "isotope": "139La", "quadrupole_coupling_size_MHz": 18.6, "highest_NQR_line_MHz": 3.99}, "N": {"Vzz_1e21_V_per_m2": -5.04, "asymmetry": 0.0, "Vzz_axis": "along c (towards a neighbouring La)", "isotope": "14N", "quadrupole_coupling_size_MHz": 2.49, "highest_NQR_line_MHz": 1.87}, "Se1": {"Vzz_1e21_V_per_m2": -1.35, "asymmetry": 0.0}, "Se2": {"Vzz_1e21_V_per_m2": 3.26, "asymmetry": 0.0}}}, "ground_state": {"method": "r²SCAN+rVV10", "program": "dft", "energy_above_hull_meV_per_atom": 83, "magnetic_order": "none"}, "notes_on_the_results": {"notes": ["By Löwdin's projections, N's p orbital along the axis of Vzz holds 1.44 electrons, and the two across it 1.33 each on average. These counts move charge from anions to cations, so they compare only between sites with like neighbours, and to about 0.03 electron. In our tests an imbalance of under 0.2 electron followed the gradient poorly.", "At La1, La2, La3, Se1 and Se2, a coarser mesh of k-points may change the gradient by up to a quarter, or by 0.04 × 10²¹ V/m² where it is small."]}, "run_times": {"this_property": ["r²SCAN+rVV10 single point with electric field gradients, 2 runs (10 atoms): 12 s (675 k-points) and 24 s (1,600 k-points) on 16 vCPUs.", "r²SCAN+rVV10 single point (10 atoms, 324 k-points): 62 s on 4 vCPUs (Intel Xeon).", "Together these used 14 vCPU-minutes."]}}